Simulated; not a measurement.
{"formula": "Zr4IrN2", "space_group": "Cmcm", "property": "orbital make-up of the electronic states", "method": {"name": "r²SCAN, with Löwdin's projections of the states", "program": "our DFT code", "known_error": "In our tests on 61 crystals, our DFT code and VASP agreed within 0.05 eV on a centre and 1 point on a share nine times in ten, but another choice of orbitals often changes a share by 10 to 60% of itself, and typically moves a centre by 0.1 eV, or by 0.3 for an early metal's d and 0.7 for a metal's p."}, "notes": ["Our DFT code projects the states on free atoms' orbitals, made orthogonal by Löwdin's method, and our own script averages over energy, so counts and shares are approximate.", "A shell's centre is the mean energy of the middle 80% of its filled states, over all its element's atoms, and its marks are the means around their 10% and 90% points. Its count includes its share of the bonds, so a formally empty shell has one too.", "What a shell has below the lowest energy that is counted, as in the 2s bands of N, O and F, is left out, so its count can be short.", "Energies are from the Fermi level, and states are counted down to −12 eV. A shell may have gaps between its marks, so its centre is a mean and needn't be a level. Weight in a distant band can pull a mark far out, and the centre too.", "Densities of states are of both spins, and are converged to about 5%, except beside narrow peaks and in dips. Those at the Fermi level are averaged over about 0.1 eV, so beside a steep edge they take in its tail.", "The rest of the states lies in shells that aren't named, such as most elements' outer s, or in no orbital, as between the atoms. Most metals' empty p shells aren't projected on, so their neighbours' counts and shares take in part of that weight.", "These states are calculated without spin–orbit coupling, which would split Ir 5d."], "values": {"filled_shells": {"Zr 4d": {"electrons_per_atom": 2.7, "centre_eV": -2.84, "lower_mark_eV": -5.5, "upper_mark_eV": -0.5}, "Ir 5d": {"electrons_per_atom": 7.9, "centre_eV": -3.32, "lower_mark_eV": -4.4, "upper_mark_eV": -1.9}, "N 2p": {"electrons_per_atom": 4.1, "centre_eV": -4.81, "lower_mark_eV": -6.0, "upper_mark_eV": -3.2}}, "states_at_the_fermi_level_per_eV_per_atom": 0.41, "mean_states_per_eV_per_atom_in_ranges_from_the_fermi_level": {"−1.5 to 0 eV": 0.58, "−0.3 to 0 eV": 0.41, "0 to 0.3 eV": 0.41, "0 to 1.5 eV": 0.47}, "shares_at_the_fermi_level_percent": {"Zr 4d": 65, "Ir 5d": 18, "N 2p": 5, "the rest": 11}, "states_at_the_fermi_level_per_eV_per_atom_of_its_element": {"Zr 4d": 0.47, "Ir 5d": 0.52, "N 2p": 0.072}}, "structure": {"cell": {"a": 3.323, "b": 11.144, "c": 11.808}, "sites": [["Zr", "4a", 0, 0, 0], ["Zr", "4c", 0, 0.4259, 0.25], ["Zr", "8f", 0, 0.2673, 0.6075], ["Ir", "4c", 0, 0.1099, 0.25], ["N", "8f", 0, 0.3676, 0.059]], "relaxed_in": "r²SCAN", "starting_structure": "a calculated one from the Alexandria database"}, "ground_state": {"method": "r²SCAN", "program": "our DFT code", "energy_above_hull_meV_per_atom": 22, "magnetic_order": "none"}, "notes_on_the_results": {"notes": ["Within 1.5 eV of the Fermi level the density of states, per eV and atom and averaged over about 0.1 eV, is highest (0.88) at −1.05 eV. It stays above half of that from −1.63 to −0.63 eV, which reaches beyond those 1.5 eV. Within 1.5 eV of the Fermi level it is lowest (0.38) at −0.10 eV."]}, "run_times": {"this_property": ["Our DFT code, r²SCAN single point with density of states (14 atoms, 363 k-points, 2,646-point k-mesh for the density of states): 52 s on 16 vCPUs (AMD EPYC)."]}}